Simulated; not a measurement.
{"formula": "Y3AuO", "space_group": "Cmcm", "property": "optical response and colour of a metal", "method": {"name": "r²SCAN", "program": "dft", "known_error": "In our tests on 21 metals, its reflectance near 633 nm missed the measured one by 4 percentage points in the median, but by 19 to 28 in copper, TiN and AuAl₂, and in an earlier test by 38 in VN."}, "notes": ["The spectrum is that of independent particles, without local fields or spin–orbit coupling. The free electrons' damping isn't calculated, but taken as 0.1 eV. The transitions between bands are smeared by 0.1 eV, and their lifetimes, which would smooth peaks and dips, are left out.", "A reflectance is a flat surface's at normal incidence, and the colour is that of its mirror reflection in daylight. They and ε are means over polarisations. The film is free-standing and has that mean ε, and the sunlight is AM1.5G. The sphere is far smaller than the wavelength, and a value for a range is a mean over photon energy.", "r²SCAN puts the filled d bands of Au too high, so any transitions from them begin too low, in a true metal by some tenths of an eV.", "The lowest plasmon is taken as the first energy at which ε₁ rises through zero with an ε₂ under 2, or under 5 if that zero is sharp. The strongest peak of energy loss can lie far higher. Over 8 eV ε₁ often grazes zero, so the plasmon can be many eV wide, and another zero could have counted. Its energy hasn't been tested against measurement."], "values": {"unscreened_plasma_energy_of_free_electrons_eV": 2.49, "least_unscreened_plasma_energy_over_polarisations_eV": 1.34, "polarisation_of_plasmon_and_onset": "along a", "lowest_plasmon_eV": 12.68, "interband_onset_eV": null, "reflectance_percent": {"450 nm": 41, "550 nm": 50, "633 nm": 53, "650 nm": 54}, "permittivity_at_633_nm": {"ε1": -2.8, "ε2": 14}, "interband_ε2": {"0.5 eV": 40, "0.75 eV": 31, "1 eV": 24, "1.25 eV": 22, "1.5 eV": 22, "2 eV": 13, "3 eV": 5.7, "5 eV": 5.3}, "plasmonic_quality_−ε1/ε2_at_633_nm": 0.2, "colour_CIELAB": {"L*": 76, "a*": -1, "b*": 10, "C*": 10}, "sunlight_absorbed_by_an_opaque_piece_percent": 47, "daylight_through_a_10_nm_film_percent": 37, "width_of_hyperbolic_range_eV": 0.0, "absorption_of_a_small_sphere_in_water_um2_per_um3": {"400 to 700 nm": 29, "700 to 1350 nm": 6.3}, "mean_interband_ε2_from_800_to_2500_nm": 27}, "structure": {"cell": {"a": 3.653, "b": 12.277, "c": 9.477}, "sites": [["Y", "4c", 0, 0.059, 0.25], ["Y", "8f", 0, 0.3724, 0.0592], ["Au", "4c", 0, 0.7516, 0.25], ["O", "4a", 0, 0, 0]], "relaxed_in": "r²SCAN", "starting_structure": "a calculated one from the Alexandria database"}, "ground_state": {"method": "r²SCAN", "program": "dft", "energy_above_hull_meV_per_atom": 58, "magnetic_order": "none"}, "notes_on_the_results": {"notes": ["The free electrons' plasma energy is 2.49 eV (3.0 along a, 1.3 along b and 2.8 along c). The plasmon is given for light polarised along a, where the crystal conducts best. That polarisation's ε₁ first rises through zero at 1.22 eV, but with an ε₂ of 20 that is too damped to count as a plasmon. The lowest zero that is sharp, or has little loss, is the plasmon at 12.68 eV.", "Up to 8 eV, the mean ε₂ of the transitions between bands has a local peak of 6.0 at 5.4 eV. For light polarised along a, the ε₂ of the transitions between bands is already over 1 at 0.3 eV, the lowest energy that is looked at, so no onset is given. A clear window, in which it stays under 1 just above the plasmon, is looked for only where the plasmon lies under 5 eV.", "At 633 nm, by axis, ε is −6.8 + 13i along a, 1.5 + 18i along b and −3.0 + 10i along c. Depending on the polarisation, it reflects 60% along a, 50% along b and 50% along c, a contrast of 10 points.", "Between 0.5 and 5 eV, a small sphere of it in water absorbs with its most prominent peak at 3.28 eV, where its cross-section for each volume is 46 μm² per μm³ and ε is −0.49 + 4.5i for the polarisation that absorbs most. The sphere's plasmon needs ε₁ near −3.5 and a small ε₂.", "From 6.85 eV to 8 eV, the highest that is looked at, ε₁ is negative for one polarisation and positive for another, and that is the widest of several such stretches. But to count as hyperbolic it has to be larger in size than ε₂ in both, and no such range is 0.05 eV wide. Within that stretch it comes nearest at 7.44 eV, where ε is 0.43 + 4.2i along a, −0.58 + 4.3i along b and 0.66 + 4.9i along c."]}, "run_times": {"this_property": ["r²SCAN single point with independent-particle optics (10 atoms, 288 k-points, 144-point k-mesh for the optics, 151 bands, k·p interpolation between the k-points): 1.9 min on 4 vCPUs (AMD EPYC)."]}}